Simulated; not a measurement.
{"formula": "KTl2TaSe4", "space_group": "I-42m", "property": "refractive index and optical absorption", "method": {"name": "r²SCAN with spin–orbit coupling, by independent particles, with the shift that would give HSE06's gap without the coupling, and without excitons, local fields or phonons", "program": "dft", "known_error": "In our tests it missed 15 measured gaps of compounds of Tl, Pb or Bi by 0.4 eV on average, mostly too low, and eight refractive indices were 4% too high."}, "notes": ["Each transition is smeared by 0.1 eV, which limits how well an onset is placed.", "The remaining notes are on the crystal's structure and ground state.", "The gap in r²SCAN+rVV10 is typically 20 to 30% too narrow, by our tests.", "With spin–orbit coupling a gap in r²SCAN+rVV10 is usually too narrow, so it needn't be nearer the real one than the gap without."], "values": {"refractive_index_at_long_wavelengths": 2.58, "electronic_permittivity": 6.65, "refractive_index_at_589_nm": 2.85, "refractive_index_at_589_nm_by_polarisation": {"across c": 2.95, "along c": 2.65}, "birefringence_at_long_wavelengths": 0.219, "birefringence_at_589_nm": 0.302, "abbe_number": null, "onset_of_direct_absorption_at_1_per_μm_eV": 2.77, "onset_above_band_gap_eV": 0.22, "onset_of_direct_absorption_at_10_per_μm_eV": 3.07, "direct_absorption_at_589_nm_per_μm": 0, "efficiency_of_an_ideal_solar_cell_0.5_μm_thick_by_direct_absorption_percent": 7.1}, "structure": {"cell": {"a": 7.874, "c": 7.923}, "sites": [["K", "2a", 0, 0, 0], ["Tl", "4c", 0, 0.5, 0], ["Ta", "2b", 0, 0, 0.5], ["Se", "8i", 0.1792, 0.1792, 0.331]], "relaxed_in": "r²SCAN+rVV10", "starting_structure": "a calculated one from the Open Quantum Materials Database"}, "ground_state": {"method": "r²SCAN+rVV10", "program": "dft", "energy_above_hull_meV_per_atom": 0, "magnetic_order": "none"}, "notes_on_the_results": {"notes": ["Every transition is moved up by 0.43 eV, which without the coupling would make the least direct gap 2.89 eV, as in HSE06. The coupling narrows r²SCAN's least direct gap by 0.18 eV, to 2.28 eV, which the shift makes 2.72 eV. It narrows r²SCAN's band gap by 0.26 eV, and the same change turns the 2.81 eV in HSE06 into 2.55 eV.", "Some polarisation reaches 1 per μm at 2.75 eV, and at 2.90 eV all of them do, a spread of 0.15 eV. By axis, it is first reached at 2.75 eV across c and 2.90 eV along c.", "Up to 10 eV, the mean ε₂, smoothed by 0.1 eV, has peaks of 11 at 3.8 eV and 6.9 at 6.2 eV.", "The mean index rises by 0.2935 from 656 to 486 nm, for an Abbe number of 6.3, which doesn't count, since the crystal absorbs at or near those wavelengths.", "Sunlight (AM1.5G) offers 5.6 mA/cm² above the band gap of 2.55 eV, of which a film 500 nm thick on a mirror, with no reflection at its front, absorbs 3.5 by direct transitions. With only the radiative loss of a perfect absorber with that gap, a film's efficiency would be 7.1%.", "Without the coupling, by the same functional and shift, absorption would reach 1 per μm at 2.98 eV, which is 0.17 eV above its band gap of 2.81 eV; the spread between polarisations would be 0.14 eV; the index at 589 nm would be 2.79; the Abbe number would be 7.5; a film's efficiency would be 4.8%."]}, "run_times": {"this_property": ["r²SCAN single point, 2 runs (8 atoms): 10 s (32 k-points) and 22 s (192 k-points) on 4 vCPUs (Intel Xeon).", "r²SCAN single point with band energies, 3 runs (8 atoms, 32 k-points): from 15 s (bands at 11 k-points) to 27 s (bands at 35 k-points) on 4 vCPUs (Intel Xeon), summing to 58 s.", "HSE06 single point with band energies (8 atoms, 32 k-points, bands at 1 k-point): 10 s on 16 vCPUs (AMD EPYC).", "r²SCAN+SOC single point with band energies (8 atoms, 32 k-points, with a search for the band edges over many further k-points): 20 s on 16 vCPUs (Intel Xeon).", "r²SCAN+SOC single point with independent-particle optics (8 atoms, 5×5×5 k-mesh, 20×20×20 k-mesh for the optics, 210 bands): 13 min on 16 vCPUs (Intel Xeon).", "r²SCAN single point with independent-particle optics (8 atoms, 5×5×5 k-mesh, 20×20×20 k-mesh for the optics, 105 bands): 2.5 min on 16 vCPUs (Intel Xeon).", "r²SCAN single point with independent-particle optics (8 atoms, 4×4×4 k-mesh, 105 bands, k·p interpolation between the k-points): 59 s on 4 vCPUs (Intel Xeon).", "Together these used 4.4 vCPU-hours."]}}